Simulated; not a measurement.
{"material": "amorphous Ta₅₈La₄₂ oxide", "family": "amorphous high-κ oxides", "design": {"base": "Ta", "second": "La", "second_percent": 42, "third": null, "third_percent": 0, "fourth": null, "fourth_percent": 0, "nitrogen": 0}, "nominal_atomic_percent": {"La": 13.64, "O": 67.53, "Ta": 18.83}, "method": "The learned potential PET-MAD-S 1.6 cooled 6 melts of about 98 atoms (starting temperature 4300 to 4500 K) at 95 to 99 K/ps, with its pressure corrected to DFT's, to 45% of their starting temperature, and then to 300 K in a few ps. r²SCAN+rVV10 then relaxed each glass's atoms and volume at 0 K. Springs kept the hot anions from pairing. So fast a quench leaves more disorder than a real glass has, and the composition may really crystallise or unmix. VASP then calculated the cells in r²SCAN+rVV10 at one k-point, without spin. A cell counts as relaxed if no force is over 0.15 eV/Å. A learned potential proposes how the ions follow a strain or a field, and directions in which it slides are pinned. That can leave one cell's modulus a fifth too high. The moduli are Voigt's averages, an upper bound. Neighbours are counted within 1.32 times the cation's usual distance to its three nearest anions, and their means are over the cations. The mean bond length averages each kind of bond's median. The formation energy is from the elements' crystals and molecules, whose runs had their own cutoff and k-meshes, with no correction. The electrons' responses are plain r²SCAN's. The spectrum is of independent electrons on a finer mesh, with the empty bands raised by HSE06's shift. Tauc's line is fitted where α is 30,000 to 200,000 per cm, and no gap is given where it ends well below the cells' lowest transitions. The index is at 633 nm, from ε∞ in a finite field, with that spectrum's dispersion.", "check_against_measurements": {"summary": "Against measurements on dense films and bulk glasses of oxides and oxynitrides, this method's mean error, and its root-mean-square error in a change, were: density 1% low and 5% (45 cases); Young's modulus 18% low and 21% (29 cases); index 1% high and 3% (34 cases); dielectric constant κ 3% low and 37% (76 cases); Tauc gap 13% low and 23% (31 cases, and 1 with no value). Over amorphous materials of all sorts, they were 1% high and 2% for 50 bond lengths, and 1% high and 13% for 53 coordination numbers. No formation energy or thermal conductivity was compared.", "properties": {"density": {"bar": "met", "least_change_taken_as_resolved": "12%"}, "Young's modulus": {"bar": "missed, with an error in a change of 21% (23% among films), against a bar of 11% and 64% for predicting no change", "least_change_taken_as_resolved": "26%"}, "refractive index": {"bar": "missed, with an error in a change of 4.1% among films, against a bar of 3.5% and 19% for predicting no change", "least_change_taken_as_resolved": "7%"}, "dielectric constant κ": {"bar": "missed, with an error in a change of 37% (45% among films), against a bar of 15% and 90% for predicting no change", "least_change_taken_as_resolved": "57%"}, "Tauc gap": {"bar": "missed, with an error in a change of 23%, against a bar of 9% and 39% for predicting no change", "least_change_taken_as_resolved": "26%"}, "mean bond length": {"bar": "missed, with an error in a change of 2.7% among films, against a bar of 2% and 22% for predicting no change", "least_change_taken_as_resolved": "4%"}, "mean coordination number": {"bar": "missed, with an error in a change of 13% (15% among films), against a bar of 10% and 69% for predicting no change", "least_change_taken_as_resolved": "17%"}}}, "known_limit": "In the comparison with measurements, five of nine films with much La or Zr had a calculated κ of 1.6 to 1.8 times the measured one, though two of LaLuO₃ had a third too little. So a rise in κ that comes from adding either may not be real.", "density_g_per_cm3": {"mean": 7.328, "standard_error": 0.07, "cells": 6}, "youngs_modulus_gpa": {"mean": 89.32, "standard_error": 3.725, "cells": 6}, "refractive_index": {"mean": 2.062, "standard_error": 0.01, "cells": 4}, "static_dielectric_constant": {"mean": 20.08, "standard_error": 0.476, "cells": 4}, "tauc_gap_ev": {"mean": 4.966, "standard_error": 0.037, "cells": 4}, "mean_coordination": {"mean": 6.542, "standard_error": 0.046, "cells": 6}, "mean_bond_length_angstrom": {"mean": 2.231, "standard_error": 0.006, "cells": 6}, "formation_energy_ev_per_atom": {"mean": -3.387, "standard_error": 0.008, "cells": 6}, "reuss_lower_bound_on_youngs_modulus_gpa": 77.591, "neighbours": {"La": {"O": {"number": 7.593, "median_distance_angstrom": 2.5}}, "O": {"La": {"number": 1.541, "median_distance_angstrom": 2.5}, "Ta": {"number": 1.607, "median_distance_angstrom": 1.974}}, "Ta": {"O": {"number": 5.775, "median_distance_angstrom": 1.974}}}, "spectrum": {"note": "Near and below the gap it includes the defect states that so fast a quench leaves.", "photon_energy_ev": [4.0, 4.5, 5.0, 5.5, 6.0, 6.5, 7.0, 7.5, 8.0], "epsilon_2": [0.0, 0.0, 0.058, 0.572, 1.94, 3.779, 5.119, 5.168, 4.83]}, "notes_on_the_results": {"remarks": ["HSE06's highest filled and lowest empty levels at Γ, which may be a defect's, lie 4.87, 4.60, 4.80, 4.83 eV apart in the cells. It puts the six levels on each side of the gap 1.06 eV further apart, on average, than r²SCAN does.", "Tauc's line is fitted to the cells' mean r²SCAN spectrum of independent electrons, raised by that much, where α is 30,000 to 200,000 cm⁻¹. α first reaches 10,000 cm⁻¹ at 5.10 eV and 100,000 cm⁻¹ at 5.65 eV.", "The cells' own indices are 2.089, 2.047, 2.062, 2.050, and those cells' mean density is 7.244 g/cm³."]}, "run_times": ["melt and quench on the learned potential PET-MAD-S 1.6, 4 runs (98 to 99 atoms): 5,166 to 6,455 s each on 4 vCPUs (Intel Xeon).", "r²SCAN+rVV10 relaxation in VASP, 6 runs (98 to 99 atoms): 537 to 20,572 s each on 16 vCPUs (AMD EPYC, Intel Xeon).", "r²SCAN response to a field in VASP, 4 runs (98 to 99 atoms): 1,926 to 3,980 s each on 16 vCPUs (AMD EPYC).", "r²SCAN+rVV10 force constants in VASP, 4 runs (98 to 99 atoms): 919 to 1,114 s each on 16 vCPUs (AMD EPYC, Intel Xeon).", "r²SCAN+rVV10 elastic constants in VASP, 6 runs (98 to 99 atoms): 1,177 to 3,956 s each on 16 vCPUs (AMD EPYC, Intel Xeon).", "HSE06 levels in VASP, 4 runs (98 to 99 atoms): 301 to 461 s each on 16 vCPUs (AMD EPYC).", "r²SCAN optical spectrum in VASP, 4 runs (98 to 99 atoms): 917 to 1,857 s each on 16 vCPUs (AMD EPYC, Intel Xeon).", "melt and quench on the learned potential PET-MAD-S 1.6 (with VASP's single points, to correct its pressure), 2 runs (98 atoms): 5,837 to 5,846 s each on 4 vCPUs (AMD EPYC)."]}